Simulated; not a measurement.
{"formula": "SrCoOSe", "space_group": "P6_3mc", "property": "orbital make-up of the electronic states", "method": {"name": "r²SCAN, with Löwdin's projections of the states", "program": "our DFT code", "known_error": "In our tests on 61 crystals, our DFT code and VASP agreed within 0.05 eV on a centre and 1 point on a share nine times in ten, but another choice of orbitals often changes a share by 10 to 60% of itself, and typically moves a centre by 0.1 eV, or by 0.3 for an early metal's d and 0.7 for a metal's p."}, "notes": ["Our DFT code projects the states on free atoms' orbitals, made orthogonal by Löwdin's method, and our own script averages over energy, so counts and shares are approximate.", "A shell's centre is the mean energy of the middle 80% of its filled states, over all its element's atoms, and its marks are the means around their 10% and 90% points. Its count includes its share of the bonds, so a formally empty shell has one too.", "What a shell has below the lowest energy that is counted, as in the 2s bands of N, O and F, is left out, so its count can be short.", "Energies are from the valence-band top, and states are counted down to −12 eV. A shell may have gaps between its marks, so its centre is a mean and needn't be a level. Weight in a distant band can pull a mark far out, and the centre too.", "The shares of the highest filled and the lowest empty state are means over any states that are degenerate with them. Those within 0.3 eV can differ, since a flatter band nearby can outweigh that state.", "The rest of the states lies in shells that aren't named, such as most elements' outer s, or in no orbital, as between the atoms. Most metals' empty p shells aren't projected on, so their neighbours' counts and shares take in part of that weight.", "The empty d shell of Sr is projected on for the shares, and not for the counts.", "The d shell of Sr is wide enough to take in part of the neighbours' states, so its weight in the filled states can be too high.", "These states are calculated without spin–orbit coupling, which would split Se 4p.", "The remaining notes are on the crystal's structure and ground state.", "r²SCAN can choose the wrong magnetic order, or give one to a crystal that really has none.", "r²SCAN puts the magnetic metals Cr, Fe and Co too low in energy beside many of their compounds, so this crystal's energy above the hull may be too high."], "caution": "The crystal's structure or ground state is in some doubt; see the notes after the results.", "structure": {"cell": {"a": 4.02, "c": 11.441}, "sites": [["Sr", "2b", "1/3", "2/3", 0], ["Co", "2a", 0, 0, 0.2243], ["O", "2a", 0, 0, 0.0633], ["Se", "2b", "1/3", "2/3", 0.2966]], "relaxed_in": "r²SCAN", "starting_structure": "a calculated one from the Alexandria database"}, "values": {"filled_shells": {"Co 3d": {"electrons_per_atom": 7.4, "centre_eV": -2.3, "lower_mark_eV": -4.5, "upper_mark_eV": -0.3}, "O 2p": {"electrons_per_atom": 5.3, "centre_eV": -2.95, "lower_mark_eV": -4.5, "upper_mark_eV": -1.1}, "Se 4p": {"electrons_per_atom": 5.1, "centre_eV": -2.97, "lower_mark_eV": -4.6, "upper_mark_eV": -0.9}}, "shares_within_0.3_eV_of_the_valence_band_top_percent": {"Co 3d": 68, "Se 4p": 18, "O 2p": 10, "Sr 4d": 1, "the rest": 3}, "shares_within_0.3_eV_of_the_conduction_band_bottom_percent": {"Co 3d": 68, "Sr 4d": 10, "O 2p": 8, "Se 4p": 6, "the rest": 8}, "shares_of_the_highest_filled_state_percent": {"Co 3d": 63, "Se 4p": 23, "O 2p": 11, "Sr 4d": 1, "the rest": 2}, "shares_of_the_lowest_empty_state_percent": {"Co 3d": 68, "Sr 4d": 10, "O 2p": 8, "Se 4p": 5, "the rest": 9}}, "ground_state": {"method": "r²SCAN", "program": "our DFT code", "energy_above_hull_meV_per_atom": 23, "magnetic_order": "antiferromagnetic"}, "notes_on_the_results": {"notes": ["The remaining notes are on the crystal's structure and ground state.", "A non-collinear magnetic order, of which none was calculated, is likely to be lower.", "In its magnetic order, a distortion shifts atoms by up to 0.01 Å, which is averaged out in the structure that is given.", "Without a U, the gap in r²SCAN of a compound with moments on an open d shell can be several times too narrow."]}, "run_times": {"this_property": ["Our DFT code, r²SCAN single point with density of states, 2 runs (32 atoms, 36 k-points, 280-point k-mesh for the density of states, spin-polarised): 4.1 min each on 16 vCPUs (AMD EPYC).", "Of these, the runs added for the analysis of the shells (methods run: r²SCAN) used 66 vCPU-minutes.", "Of these, the runs added for the analysis of the band edges (methods run: r²SCAN) used 65 vCPU-minutes.", "A calculation may also rest on runs that weren't added for it."]}}